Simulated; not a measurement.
{"formula": "La6N2Se3S", "space_group": "C2/m", "property": "electric field gradients and quadrupole couplings", "method": {"name": "r²SCAN", "program": "dft", "known_error": "In our tests on 74 crystals, 83 quadrupole couplings of various elements lay typically 10% from the measured ones, and within 25% four times in five, though small ones can be far off."}, "notes": ["The gradients are for atoms at rest. Vzz is the tensor's principal value of largest size. A coupling is the size of eQVzz/h, for the isotope's tabulated quadrupole moment Q (Stone, IAEA, INDC(NDS)-0833, 2021). A site's number counts its element's sites in the structure's order."], "caution": "Some of these results are doubtful; see the notes after them.", "values": {"sites": {"La1": {"Vzz_1e21_V_per_m2": 1.81, "asymmetry": 0.41, "isotope": "139La", "quadrupole_coupling_size_MHz": 9.01, "highest_NQR_line_MHz": 1.9}, "La2": {"Vzz_1e21_V_per_m2": -1.38, "asymmetry": 1.0, "isotope": "139La", "quadrupole_coupling_size_MHz": 6.85, "highest_NQR_line_MHz": 1.31}, "N": {"Vzz_1e21_V_per_m2": 0.23, "asymmetry": 0.6, "Vzz_axis": "at 71° to its shortest bond (to La)", "isotope": "14N", "quadrupole_coupling_size_MHz": 0.112, "highest_NQR_line_MHz": 0.101}, "Se1": {"Vzz_1e21_V_per_m2": -3.7, "asymmetry": 0.24}, "Se2": {"Vzz_1e21_V_per_m2": 2.39, "asymmetry": 0.89}, "S": {"Vzz_1e21_V_per_m2": -0.35, "asymmetry": 0.54, "isotope": "33S", "quadrupole_coupling_size_MHz": 0.583, "highest_NQR_line_MHz": 0.305}}}, "structure": {"cell": {"a": 6.998, "b": 12.109, "c": 7.297, "beta": 108.7}, "sites": [["La", "4i", 0.2143, 0, 0.2074], ["La", "8j", 0.2472, 0.3225, 0.2109], ["N", "4g", 0, 0.1678, 0], ["Se", "2c", 0, 0, 0.5], ["Se", "4h", 0, 0.34, 0.5], ["S", "2b", 0, 0.5, 0]], "relaxed_in": "r²SCAN", "starting_structure": "a calculated one from the Alexandria database"}, "ground_state": {"method": "r²SCAN", "program": "dft", "energy_above_hull_meV_per_atom": 34, "magnetic_order": "none"}, "notes_on_the_results": {"notes": ["By Löwdin's projections, N's p orbital along the axis of Vzz holds 1.38 electrons, and the two across it 1.37 each on average. These counts move charge from anions to cations, so they compare only between sites with like neighbours, and to about 0.03 electron. In our tests an imbalance of under 0.2 electron followed the gradient poorly.", "At La1, La2, Se1, Se2 and S, a coarser mesh of k-points may change the gradient by up to a quarter, or by 0.04 × 10²¹ V/m² where it is small.", "Where the asymmetry is near 1, Vzz's sign and axis say little."]}, "run_times": {"this_property": ["r²SCAN single point with electric field gradients, 2 runs (12 atoms): 16 s (288 k-points) and 29 s (9×9×9 k-mesh) on 16 vCPUs (AMD EPYC).", "r²SCAN single point (12 atoms, 288 k-points): 19 s on 16 vCPUs (AMD EPYC).", "Together these used 17 vCPU-minutes."]}}